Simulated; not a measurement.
{"formula": "CeHBr", "space_group": "R-3m", "property": "magnetic ground state among collinear orders", "method": {"name": "r²SCAN+rVV10", "program": "dft", "known_error": "On compounds of Ce, Yb and the actinides in our tests, it told rightly whether a magnet has a net moment or is an antiferromagnet in 29 of 41, and gave moments to 30 of 43 that have no magnetic order. Its competing phases and elements may have used any of our builds. Put on one zero, their energies agreed within 0.13 meV per atom in nine of ten, but about one magnetic run in fifty ended in another state."}, "notes": ["The moments are spins alone, and a site's is that within a sphere whose radius is about 0.4 of its atom's shortest bond.", "r²SCAN leaves the 4f electron of trivalent Ce at the Fermi level, which can make an insulator a metal. A partly filled 4f shell has several states in r²SCAN, and a calculation can end in one that is up to 0.1 eV per atom above the lowest.", "Without a U, r²SCAN+rVV10 can turn an insulating oxide or halide with moments into a metal.", "r²SCAN+rVV10 can give a metal moments that are too large, or that the real one lacks, and can choose the wrong order.", "The moment on Ce is the spin alone, without the orbital moment, which opposes the spin and is usually larger."], "caution": "Some of these results are doubtful; see the notes after them.", "structure": {"cell": {"a": 4.063, "c": 29.456}, "sites": [["Ce", "6c", 0, 0, 0.1172], ["H", "6c", 0, 0, 0.1973], ["Br", "6c", 0, 0, 0.3859]], "relaxed_in": "r²SCAN+rVV10", "starting_structure": "a calculated one from the Open Quantum Materials Database"}, "values": {"magnetic_order": "antiferromagnetic", "kind_of_order_is_decided_in_this_method": true, "net_moment_μB_per_formula_unit": 0.0, "site_moments_μB": {"Ce": [0.99, -0.99]}, "list_of_orders_from_another_structure_or_filling": [{"order": "the ground state's order (spins opposed in 1/3 of the Ce–Ce pairs at 3.75 Å, 1/3 at 6.87 Å and all at 6.89 Å)", "energy_meV_per_magnetic_atom": -133}, {"order": "spins opposed in 1/3 of the Ce–Ce pairs at 3.75 Å, 1/3 at 6.87 Å and none at 6.89 Å", "energy_meV_per_magnetic_atom": -133}, {"order": "spins opposed in 2/3 of the Ce–Ce pairs at 3.75 Å, 2/3 at 6.87 Å and none at 6.89 Å", "energy_meV_per_magnetic_atom": -127}, {"order": "spins opposed in 2/3 of the Ce–Ce pairs at 3.75 Å, 2/3 at 6.87 Å and all at 6.89 Å", "energy_meV_per_magnetic_atom": -127}, {"order": "spins opposed in all of the Ce–Ce pairs at 3.75 Å, all at 6.87 Å and none at 6.89 Å", "energy_meV_per_magnetic_atom": -76}, {"order": "parallel spins", "energy_meV_per_magnetic_atom": 0}]}, "ground_state": {"method": "r²SCAN+rVV10", "program": "dft", "energy_above_hull_meV_per_atom": 0}, "notes_on_the_results": {"notes": ["By their coarse meshes of k-points, the list's energies can be several meV off.", "Spins are opposed in 1/3 of the Ce–Ce pairs at 3.74 Å and in 2/3 at 4.06 Å. The spins form (012) layers 1.6 to 1.8 Å apart, two up and two down.", "This is the lowest state found from nine collinear starts. The list's distances and energies, per Ce, are from rougher runs with fewer k-points, on the structure to which parallel spins first relaxed. With the two compared states relaxed and with the full k-points, this state lies 4.3 meV per Ce below parallel spins. The list leaves out further states, from −14.4 up.", "Parallel spins gain 130 meV per Ce by a distortion that changes the crystal's symmetry, to which an opposed order led, and the comparison allows for that. Much of that gain may come from another filling of the f orbitals, and not from the atoms' moves.", "In its magnetic order, a distortion strains the crystal by up to 0.3% and shifts atoms by up to 0.02 Å, which is averaged out in the structure that is given.", "The list is from before parallel spins gained 130 meV per Ce, so its differences hold much of that gain, and aren't couplings of the spins."]}}